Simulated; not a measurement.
{"formula": "Ni2PdCu3", "space_group": "R-3m", "property": "electric field gradients and quadrupole couplings", "method": {"name": "r²SCAN", "program": "our DFT code", "known_error": "In our tests on 74 crystals, none a known magnet or with a U, 83 quadrupole couplings lay typically 10% from the measured ones, but small ones can be far off, and in four salts with nearly degenerate d orbitals Fe's Mössbauer splittings were mostly 1.6 to 3 times too large."}, "notes": ["The gradients are for atoms at rest. Vzz is the tensor's principal value of largest size. A coupling is the size of eQVzz/h, for the isotope's tabulated quadrupole moment Q (Stone, IAEA, INDC(NDS)-0833, 2021). A site's number counts its element's sites in the structure's order.", "The gradient at Pd is what is left of large parts that cancel. In our repeats of gradients over 0.3 × 10²¹ V/m² that passed our other checks, our DFT code's and VASP's sizes differed by over a quarter at 3 of 36 sites of Pd and 12 of 55 of Pt.", "The gradients are those of the magnetic state, whose order, uneven filling of the orbitals or slight distortion can give a site a gradient or an asymmetry that the structure's symmetry forbids. Where it makes a site's atoms differ, the largest is given. An NQR line leaves out the hyperfine field of that order, which would split it.", "The remaining notes are on the crystal's structure and ground state.", "r²SCAN can give a metal moments that are too large, or that the real one lacks, and can choose the wrong order."], "caution": "Some of these results are doubtful; see the notes after them.", "structure": {"cell": {"a": 5.091, "c": 18.892}, "sites": [["Ni", "3a", 0, 0, 0], ["Ni", "9e", 0.5, 0, 0], ["Pd", "6c", 0, 0, 0.2219], ["Cu", "18h", 0.1651, 0.8349, 0.5583]], "relaxed_in": "r²SCAN", "starting_structure": "a calculated one from the Alexandria database"}, "values": {"sites": {"Ni1": {"Vzz_1e21_V_per_m2": -3.23, "asymmetry": 0.0, "isotope": "61Ni", "quadrupole_coupling_size_MHz": 12.6, "highest_NQR_line_MHz": 6.32}, "Ni2": {"Vzz_1e21_V_per_m2": -2.09, "asymmetry": 0.43, "isotope": "61Ni", "quadrupole_coupling_size_MHz": 8.19, "highest_NQR_line_MHz": 4.22}, "Pd": {"Vzz_1e21_V_per_m2": 0.34, "asymmetry": 0.0, "isotope": "105Pd", "quadrupole_coupling_size_MHz": 5.48, "highest_NQR_line_MHz": 1.64}, "Cu": {"Vzz_1e21_V_per_m2": 1.72, "asymmetry": 0.63, "Vzz_axis": "at 80° to its shortest bond (to Ni)", "isotope": "63Cu", "quadrupole_coupling_size_MHz": 9.13, "highest_NQR_line_MHz": 4.86}}}, "ground_state": {"method": "r²SCAN", "program": "our DFT code", "energy_above_hull_meV_per_atom": 79, "magnetic_order": "ferromagnetic", "kind_of_order_is_decided_in_this_method": false}, "notes_on_the_results": {"notes": ["By Löwdin's projections, Cu's d orbitals hold 9.78 electrons, and dxy + dx²−y² − (dxz + dyz)/2 − dz² is 0.00, with z along the axis of Vzz. These counts move charge from anions to cations, so they compare only between sites with like neighbours, and to about 0.03 electron. A positive imbalance makes Vzz more positive, but uneven p orbitals, which aren't counted, often outweigh it.", "The gradient at Ni1 and Ni2 is less sure than the known error says. In our repeats of gradients over 0.3 × 10²¹ V/m² that passed our other checks, our DFT code's and VASP's sizes differed by over a quarter at 17 of 48 sites of Ni and 12 of 44 of Ir, against 4% of all others.", "At Ni1, Ni2 and Pd, a coarser mesh of k-points may change the gradient by up to a quarter, or by 0.04 × 10²¹ V/m² where it is small.", "The remaining notes are on the crystal's structure and ground state.", "The magnetic order is undecided, since the lowest states are too close to rank with confidence."]}, "run_times": {"this_property": ["Our DFT code, r²SCAN single point with electric field gradients, 2 runs (12 atoms, spin-polarised): 65 s (700 k-points) and 84 s (1,600 k-points) on 16 vCPUs (Intel Xeon).", "Our DFT code, r²SCAN single point (12 atoms, 784 k-points, spin-polarised): 71 s on 16 vCPUs (Intel Xeon).", "Together these used 59 vCPU-minutes."]}}